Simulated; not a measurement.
{"formula": "AgIr4Te8", "space_group": "F-43m", "property": "relaxed structure and formation energy", "method": {"name": "r²SCAN+rVV10", "program": "dft"}, "notes": ["A learned potential took the relaxation's first steps, and DFT finished it. No distortion of lower symmetry was looked for, except any that an order of spins or orbitals brings, so the crystal may be unstable against one.", "The values with spin–orbit coupling rest on a further run, with no atom moved. All the others leave it out.", "The hull is built from a list of measured and predicted phases of these elements, in the same method. Most of those were relaxed by a learned potential and then loosely by DFT, which in a few left the potential's cell as it was.", "In our tests the cohesive energies of 22 transition metals missed by 0.4 eV per atom on average, and a compound carries its elements' errors in proportion.", "The states at the Fermi level are averaged over about 0.1 eV.", "A label such as Te1 counts that element's sites, in the structure's order.", "The formation energy is relative to fcc Ag, fcc Ir and trigonal Te.", "Our list of phases has no other structure of this formula, so none was compared."], "values": {"formation_energy_eV_per_atom": -0.245, "energy_above_hull_meV_per_atom": 69, "cohesive_energy_eV_per_atom": 4.37, "band_gap_eV": 0.0, "states_at_fermi_level_per_eV_per_atom": 0.52, "unenhanced_sommerfeld_coefficient_mJ_per_K2_per_mol_of_atoms": 1.24, "density_g_per_cm3": 9.13, "volume_Å3_per_atom": 26.53, "magnetic_order": "none", "formation_energy_with_spin_orbit_eV_per_atom": -0.248, "band_gap_with_spin_orbit_eV": 0.0, "states_at_fermi_level_with_spin_orbit_per_eV_per_atom": 0.5, "dimensions_of_bonding": 3, "is_polar": false, "nearest_neighbours_Å": {"Ir–Te": 2.65, "Ag–Te": 2.69}, "neighbours": {"Ag": "4 Te at 2.69 Å [AgTe₄ tetrahedron]", "Ir": "6 Te (3 at 2.65 and 3 at 2.66 Å) [IrTe₆ octahedron, angles 82 to 96°]", "Te1": "3 Ir at 2.66 Å and 1 Ag at 2.69 Å", "Te2": "3 Ir at 2.65 Å"}, "shortest_distances_of_other_pairs_Å": {"Ir–Ir": 3.88}, "lowest_mixture_of_other_formulas": [{"formula": "IrTe2", "space_group": "C2/m", "share_of_atoms": 0.923, "formation_energy_eV_per_atom": -0.341, "structure_is_from": "the Materials Project"}, {"formula": "Ag", "share_of_atoms": 0.077}], "energy_above_that_mixture_meV_per_atom": 69}, "structure": {"cell": {"a": 11.133}, "sites": [["Ag", "4a", 0, 0, 0], ["Ir", "16e", 0.3769, 0.3769, 0.3769], ["Te", "16e", 0.1394, 0.1394, 0.1394], ["Te", "16e", 0.6147, 0.6147, 0.6147]], "relaxed_in": "r²SCAN+rVV10", "before_relaxation": {"source": "a calculated one from the Alexandria database", "space_group": "F-43m", "cell": {"a": 11.308}, "sites": [["Ag", "4a", 0, 0, 0], ["Ir", "16e", 0.3767, 0.3767, 0.3767], ["Te", "16e", 0.1404, 0.1404, 0.1404], ["Te", "16e", 0.6121, 0.6121, 0.6121]]}}, "notes_on_the_results": {"notes": ["Through its 4 Te, Ag shares corners with 12 Ir. Through its 6 Te, Ir shares edges with 6 Ir, and corners with 3 Ag.", "No lower state came from starting with parallel or opposed spins."], "on_the_method": {"known_error": "On compounds with a large volume per atom in our tests, it missed measured formation enthalpies by 0.06 eV per atom and volumes by 1.7% on average. Its competing phases and elements may have used any of our builds. Put on one zero, their energies agreed within 0.13 meV per atom in nine of ten, but about one magnetic run in fifty ended in another state."}}, "run_times": {"relaxation_and_ground_state": ["The learned potential PET-MAD, first guess at the structure, which DFT may not use (13 atoms): 15 s on 4 vCPUs (AMD EPYC).", "r²SCAN+rVV10 single point, 7 runs (13 atoms): from 7 s (128 k-points, light settings) to 16 s (5×5×5 k-mesh, spin-polarised, light settings) on 4 vCPUs (AMD EPYC), summing to 83 s.", "r²SCAN+rVV10 single point, 4 runs (spin-polarised, light settings): from 18 s (26 atoms, 64 k-points) to 37 s (13 atoms, 5×5×5 k-mesh) on 16 vCPUs, summing to 1.7 min.", "r²SCAN+rVV10 relaxation (13 atoms, 5×5×5 k-mesh, 5 steps): 12 s on 16 vCPUs (Intel Xeon).", "r²SCAN+rVV10 single point with band energies (13 atoms, 5×5×5 k-mesh, bands at 47 k-points): 15 s on 16 vCPUs (Intel Xeon).", "r²SCAN+rVV10 single point with density of states (13 atoms, 4×4×4 k-mesh, 8×8×8 k-mesh for the density of states): 5 s on 16 vCPUs (AMD EPYC).", "r²SCAN+rVV10+SOC single point with density of states (13 atoms, 4×4×4 k-mesh, 8×8×8 k-mesh for the density of states): 32 s on 16 vCPUs (Intel Xeon).", "Together these used 51 vCPU-minutes."]}}